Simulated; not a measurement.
{"formula": "In3AlAs4", "space_group": "P-43m", "property": "a dopant's or impurity's charge states, levels and formation energy", "of": {"defect": "interstitial B"}, "series": ["Guests between the atoms in In3AlAs4 (P-43m)", "B between the atoms in different crystals"], "results": {"r²SCAN+rVV10": {"method": {"name": "r²SCAN+rVV10 supercell at one k-point, searched from several starting structures in PBEsol, with more supplied afterwards, corrected for its size, and set against HSE06's band edges, with the energies of the states that are stable or nearly so from a larger supercell of 96 atoms at four k-points", "program": "VASP 6.6.1 for the supercells and the alignment of the band edges, and our DFT code for the host's permittivities, gap in HSE06 and competing phases, with our own scripts for the search, the relaxations and the size correction", "known_error": "As it's run here, against 10 measured levels of interstitials (all in Si or Ge), this method was 0.08 eV off on average, or 7% of the gap (18% at worst), where guessing mid-gap is 27% off. Any that it didn't find in the gap (2) count as at its edge. That passed our mark. The tests of the method as it's run here weren't blind: the calculation, and our rules for which values count, were refined after results on those cases had been seen, though nothing was fitted to them. Formation energies were checked only for 8 interstitial 3d metals in Si, and were 0.43 eV (16%) from measured ones on average, and mostly too low.", "formation_energies": "They are VASP's, all lowered by 0.02 eV, which is our DFT code's difference from it on single points at a charge of +1, each with its own elements. That is because VASP's PAW files here are lighter."}, "values": {"host_band_gap_in_HSE06_eV": 1.04, "stable_charges": [3, 1, 0], "transition_levels": [{"charges": "+3/+1", "above_valence_band_eV": 0.21, "below_conduction_band_eV": 0.83}, {"charges": "+1/0", "rests_on": "a hydrogen-like model with r²SCAN's band mass", "above_valence_band_eV": 1.03, "below_conduction_band_eV": 0.0, "kind": "shallow donor"}], "formation_energy_with_fermi_level_at_valence_band_top_eV": {"+3": 2.43, "+2": 2.99, "+1": 2.84, "0": 3.88, "-1": 5.3}, "formation_energy_with_fermi_level_in_mid_gap_eV": 3.36, "growth_for_these_energies": {"favours_the_defect": "most", "chemical_potentials_from_elements_at_0_K_eV": {"B": -0.12}, "in_equilibrium_with": ["the phases into which the crystal would decompose, in its place", "elemental In", "solid B₆As from the Materials Project", "solid InAs from the Materials Project"]}, "capture_of_a_carrier": {"check_of_the_relaxation_energy": {"method": "r²SCAN+rVV10 in VASP, on its own structures, corrected for each cell's size", "in_the_first_supercell_at_one_k_point_eV": 1.0, "in_96_atoms_with_four_k_points_eV": 0.9, "note": "If the defect's level is nearly degenerate, those four can hide a real Jahn–Teller distortion, and that cell's value may itself be too low."}, "charge_before": 2, "captures": "hole", "zero_phonon_line_eV": 0.56, "relaxation_energy_eV": 1.0, "mean_phonon_energy_meV": null, "huang_rhys_factor": null, "classical_barrier_to_nonradiative_capture_eV": null, "emission_peak_if_radiative_eV": null, "emission_width_at_300_K_eV": null}}, "bader_charges": {"method": "Bader's partition of r²SCAN+rVV10's density in our DFT code, on VASP's structures and spins, in units of e. They are usually much smaller than formal charges.", "by_the_cell's_charge": {"+3": {"guest": 0.27, "nearest_neighbours": [{"element": "As", "count": 4, "mean_charge": -0.8, "in_the_perfect_crystal": -1.15}]}, "+1": {"guest": -0.55, "nearest_neighbours": [{"element": "Al", "count": 1, "mean_charge": 2.13, "in_the_perfect_crystal": 2.08}, {"element": "As", "count": 1, "mean_charge": -0.53, "in_the_perfect_crystal": -1.15}]}}}, "second_code": {"method": "Our DFT code repeated the stable states in r²SCAN+rVV10 as single points on VASP's structures and spins, with its own PAW files and its own energies of the elements. It then searched each for a lower electronic state, with the spin free and the atoms held. The structures, the band edges, any change in a larger supercell and any hydrogen-like estimate are taken from the first calculation, so those aren't checked.", "levels_above_valence_band": {"(+3/+1)": {"VASP_eV": 0.21, "dft_eV": 0.22, "difference_as_percent_of_the_gap": 1.1}}, "formation_energy_from_the_elements_in_mid_gap": {"VASP_eV": 3.26, "dft_eV": 3.24, "difference_as_percent": -0.7}, "search_by_charge": {"+3": "It found no state more than 0.05 eV lower.", "+1": "It found no state more than 0.05 eV lower."}}}, "HSE06": {"method": {"name": "HSE06 supercell at one k-point, with the atoms relaxed from where r²SCAN+rVV10 left them after a search in PBEsol, and from the structures that were supplied afterwards, and corrected for its size, with r²SCAN+rVV10's changes of energy in a larger supercell of 96 atoms at four k-points", "program": "Our DFT code, after the semilocal runs in VASP 6.6.1, with our own scripts for the search, the relaxations and the size correction", "known_error": "As it's run here, against 9 measured levels of interstitials (all in Si or Ge), this method was 0.13 eV off on average, or 12% of the gap (28% at worst), where guessing mid-gap is 26% off. Any that it didn't find in the gap (2) count as at its edge. That missed our pass mark, since it lacked over a fifth of the levels. It gave no value for 1 more. The tests of the method as it's run here weren't blind: the calculation, and our rules for which values count, were refined after results on those cases had been seen, though nothing was fitted to them."}, "values": {"host_band_gap_eV": 1.04, "stable_charges": [3, 1, 0], "transition_levels": [{"charges": "+3/+1", "above_valence_band_eV": 0.29, "below_conduction_band_eV": 0.74}, {"charges": "+1/0", "rests_on": "a hydrogen-like model with r²SCAN's band mass", "above_valence_band_eV": 1.04, "below_conduction_band_eV": 0.0, "kind": "shallow donor"}]}, "second_code": {"method": "For a random sample, VASP repeated this study in HSE06 with its own PAW files, from the same structures of r²SCAN's and those that were supplied, which it relaxed. It shares the host's gap, the step from the supercell's k-point to the valence-band top, the permittivity and r²SCAN's changes in a larger supercell. It tried only the spins that those structures had, and made no search for a lower state.", "levels_above_valence_band": {"(+3/+1)": {"dft_eV": 0.29, "VASP_eV": 0.28, "difference_as_percent_of_the_gap": -1.0}}, "formation_energy_from_the_elements_in_mid_gap": {"dft_eV": 3.36, "VASP_eV": 3.35, "difference_as_percent": -0.3}}}, "DD-RSH-CAM": {"method": {"name": "DD-RSH-CAM supercell at one k-point, with the atoms relaxed from where r²SCAN+rVV10 left them after a search in PBEsol, and from the structures that were supplied afterwards, and corrected for its size, with r²SCAN+rVV10's changes of energy in a larger supercell of 96 atoms at four k-points", "program": "Our DFT code, after the semilocal runs in VASP 6.6.1, with our own scripts for the search, the relaxations and the size correction", "known_error": "As it's run here, against 9 measured levels of interstitials (all in Si or Ge), this method was 0.23 eV off on average, or 20% of the gap (54% at worst), and mostly too high, where guessing mid-gap is 26% off. Any that it didn't find in the gap (2) count as at its edge. That missed our pass mark, since it lacked over a fifth of the levels. It gave no value for 1 more. The tests of the method as it's run here weren't blind: the calculation, and our rules for which values count, were refined after results on those cases had been seen, though nothing was fitted to them."}, "values": {"host_band_gap_eV": 1.15, "stable_charges": [3, 1, 0], "transition_levels": [{"charges": "+3/+1", "above_valence_band_eV": 0.39, "below_conduction_band_eV": 0.76}, {"charges": "+1/0", "rests_on": "a hydrogen-like model with r²SCAN's band mass", "above_valence_band_eV": 1.15, "below_conduction_band_eV": 0.0, "kind": "shallow donor"}]}, "second_code": {"method": "For a random sample, VASP repeated this study in DD-RSH-CAM with its own PAW files, from the same structures of r²SCAN's and those that were supplied, which it relaxed. It shares the host's gap, the step from the supercell's k-point to the valence-band top, the permittivity and r²SCAN's changes in a larger supercell. It tried only the spins that those structures had, and made no search for a lower state.", "levels_above_valence_band": {"(+3/+1)": {"dft_eV": 0.39, "VASP_eV": 0.33, "difference_as_percent_of_the_gap": -5.0}}}}}, "agreement": "The functionals r²SCAN+rVV10, HSE06 and DD-RSH-CAM agree that this defect can turn positive (a donor level), and that it is stable at a charge of +3, +1 and 0. A level counts here however deep it is, and needn't dope the crystal. Of the levels that can be compared, (+3/+1) differs most: r²SCAN+rVV10, HSE06 and DD-RSH-CAM put it 20%, 28% and 34% of the way up their gaps, and differ by 14% of the gap. These results aren't independent: they share the structures that were supplied, the hybrids otherwise start from r²SCAN+rVV10's structures and spins, or from each other's, and try no other charge, and r²SCAN+rVV10 takes HSE06's band edges.", "formation_energy_from_the_elements_in_mid_gap": {"about": "The guest comes from its element at 0 K, and any atom that it replaces returns to its own, so no compound limits their chemical potentials. The Fermi level is in the middle of HSE06's gap, and each method has its own lowest charge there. The elements have r²SCAN's structures and magnetic orders in each method, but for weak moments and moves worth under 0.05 eV, and any change that r²SCAN found in a larger supercell is added in each. Unless it's noted otherwise, the r²SCAN and rev-vdW-DF2 values are VASP's, shifted by our DFT code's difference from it on single points in r²SCAN. The HSE06 value comes from the same code and supercells as its levels, with no dispersion forces. The rev-vdW-DF2 value comes from single points in VASP on r²SCAN's structures and spins, at each charge within 0.5 eV of the lowest in r²SCAN. HSE06's and rev-vdW-DF2's formation energies haven't been checked against measurements.", "r²SCAN+rVV10": {"program": "VASP, shifted towards our DFT code", "charge": 1, "energy_eV": 3.24}, "HSE06": {"program": "our DFT code", "charge": 1, "energy_eV": 3.36, "by_charge_with_fermi_level_at_valence_band_top_eV": {"+3": 2.25, "+1": 2.84}}, "rev-vdW-DF2": {"program": "VASP, shifted towards our DFT code", "charge": 1, "energy_eV": 3.22}, "agreement": {"on_the_sign": "they agree", "spread_eV": 0.14, "spread_as_percent_of_the_mean_size": 4}}, "explaining_quantities": {"about": "These are for the first supercell, and the charges that came out stable, except those whose energy is only an estimate. Each functional relaxes from the last one's structure, and stops once it's predicted to gain under 8 meV more (16 in r²SCAN, after its first step), so distances may be a few hundredths of an Å off its own minimum, or still the last one's. One k-point can split bonds that should be equal, by as much as 6% for a soft centre in a narrow gap, and so a splitting of that size doesn't show a real distortion. A guest's move off its site may be false too. Orbitals are Kohn–Sham ones at the supercell's one k-point, which misses the band edges, and count from that functional's own valence-band top with no correction for the cell's charge, so they aren't transition levels. The nearest atoms needn't all be bonded.", "host_band_edges_on_r²SCAN+rVV10's_structure_with_the_mean_potentials_aligned": {"r²SCAN+rVV10": {"valence_band_top_eV": 0.0, "conduction_band_bottom_eV": 0.74}, "HSE06": {"valence_band_top_eV": -0.17, "conduction_band_bottom_eV": 0.87}}, "host_static_permittivity_in_r²SCAN_principal_values": [13.6, 13.6, 13.6], "r²SCAN+rVV10": {"moments_and_shares": "within VASP's atomic spheres", "by_charge": {"+3": {"no_atom_moved_in_this_functional": true, "nearest_atoms_Å": {"As": [2.13, 2.15, 2.19, 2.21]}, "largest_move_of_a_host_atom_Å": 3.04, "the_cell's_moment_μB": 0, "highest_filled_orbital": {"eV": -0.52, "percent_on_the_guest": 0}, "lowest_empty_orbital": {"eV": 1.08, "percent_on_the_guest": 2}}, "+1": {"nearest_atoms_Å": {"As": [1.85], "Al": [2.1], "In": [3.22, 3.23]}, "largest_move_of_a_host_atom_Å": 1.2, "the_cell's_moment_μB": 0, "highest_filled_orbital": {"eV": -0.55, "percent_on_the_guest": 1}, "lowest_empty_orbital": {"eV": 1.53, "percent_on_the_guest": 39}}}}, "HSE06": {"moments_and_shares": "Hirshfeld's and Voronoi's, in our DFT code", "by_charge": {"+3": {"no_atom_moved_in_this_functional": true, "nearest_atoms_Å": {"As": [2.13, 2.15, 2.19, 2.21]}, "largest_move_of_a_host_atom_Å": 3.04, "the_cell's_moment_μB": 0, "highest_filled_orbital": {"eV": -0.55, "percent_on_the_guest": 1}, "lowest_empty_orbital": {"eV": 1.39, "percent_on_the_guest": 2}}, "+1": {"nearest_atoms_Å": {"As": [1.85], "Al": [2.1], "In": [3.22, 3.23]}, "largest_move_of_a_host_atom_Å": 1.22, "the_cell's_moment_μB": 0, "highest_filled_orbital": {"eV": -0.6, "percent_on_the_guest": 1}, "lowest_empty_orbital": {"eV": 1.94, "percent_on_the_guest": 34}}}}, "DD-RSH-CAM": {"moments_and_shares": "Hirshfeld's and Voronoi's, in our DFT code", "by_charge": {"+3": {"no_atom_moved_in_this_functional": true, "nearest_atoms_Å": {"As": [2.13, 2.15, 2.19, 2.21]}, "largest_move_of_a_host_atom_Å": 3.04, "the_cell's_moment_μB": 0, "highest_filled_orbital": {"eV": -0.54, "percent_on_the_guest": 1}, "lowest_empty_orbital": {"eV": 1.45, "percent_on_the_guest": 2}}, "+1": {"nearest_atoms_Å": {"As": [1.85], "Al": [2.09], "In": [3.21, 3.22]}, "largest_move_of_a_host_atom_Å": 1.23, "the_cell's_moment_μB": 0, "highest_filled_orbital": {"eV": -0.59, "percent_on_the_guest": 1}, "lowest_empty_orbital": {"eV": 1.97, "percent_on_the_guest": 34}}}}}, "structure": {"host": {"relaxed_in": "r²SCAN+rVV10", "relaxed_by": "our DFT code", "cell": {"a": 5.973}, "sites": [["In", "3c", 0, 0.5, 0.5], ["Al", "1a", 0, 0, 0], ["As", "4e", 0.2392, 0.2392, 0.2392]], "starting_structure": "an ordered model of a disordered alloy, made by putting other elements into a structure from the Materials Project or the Crystallography Open Database and relaxing it with the learned potential PET-OMat"}, "defect_in_r²SCAN+rVV10": {"supercell_vectors_Å": [[-5.973, -5.973, 5.973], [-5.973, 5.973, 5.973], [-5.973, 0.0, -11.945]], "the_16_nearest_atoms_from_the_guest_by_charge_Å": {"+3": [["As", -1.25, 1.23, -1.2], ["As", 1.23, -1.25, -1.24], ["As", 1.27, 1.22, 1.3], ["As", -1.25, -1.25, 1.32], ["Al", 0.0, -0.02, 3.1], ["In", 2.83, -2.86, 0.09], ["In", -0.01, 2.87, -2.87], ["In", -2.91, -0.05, -2.84], ["In", -2.93, 2.86, 0.05], ["In", -0.04, -2.92, -2.87], ["In", 2.9, -0.02, -2.9], ["In", 3.05, 2.97, 0.03], ["In", 0.0, 3.09, 2.96], ["In", 0.03, -3.12, 2.94], ["In", -3.01, -3.06, 0.03], ["In", 3.15, -0.05, 2.93]], "+1": [["As", 1.08, 1.06, 1.06], ["Al", -1.21, -1.22, -1.21], ["In", -1.2, 2.12, 2.12], ["In", 2.13, 2.11, -1.21], ["In", 2.14, -1.22, 2.12], ["As", -2.54, 0.36, -2.56], ["As", 0.38, -2.56, -2.54], ["As", -2.54, -2.56, 0.37], ["As", -2.5, 0.34, 3.47], ["As", -2.5, 3.48, 0.34], ["As", 0.34, 3.49, -2.5], ["As", 0.37, -2.5, 3.49], ["As", 3.51, 0.35, -2.49], ["As", 3.51, -2.51, 0.35], ["In", -1.04, -4.05, 1.9], ["In", 1.93, -1.08, -4.03]]}}}, "notes": {"on all the methods": ["Charges from +3 to −3 were calculated, in a supercell of 48 atoms whose images lie 10.3 Å apart. There, at one mean-value k-point, away from Γ, VASP relaxed 149 defect structures with PBEsol, and then, with r²SCAN+rVV10, the best at each charge that the defect held. A relaxation stops, often at its first step in the second functional, once it is predicted to gain under 4 meV more in the first or 8 meV in the second (16 after its first step), and that gain is counted. One that runs out of steps may have up to 50 meV left. The size correction (after Kumagai and Oba) uses a static permittivity of 13.6. Of the structures in PBEsol, 60 began from random places, at charges of +3, +2, +1, 0 and −1, and four of these came to no usable end. Where PBEsol left other forms near the best there, the lowest few were relaxed in r²SCAN+rVV10 too. Last, nine in PBEsol began from the best structure of a nearby charge. That stage, with its finds carried to nearby charges, lowered the first supercell's own state by 0.16 eV at +3 and 0.25 eV at +2. Since the first supercell's size can decide between close structures, one more of them, at a charge of +1, was relaxed in r²SCAN+rVV10 in a larger one too. No clearly lower state came of that. After all that, one more structure was supplied, since other runs of ours suggested a lower state or a further stable charge. At +3 there was one that we had reached by relaxations, at this charge or others, from a starting structure with the guest in a host atom's place and that atom beside it. That one was relaxed in r²SCAN+rVV10 in the first supercell and, if it was sound there, in the larger one, which decides. That lowered r²SCAN+rVV10's own state by 0.36 eV at +3. Each form that we had reached so was also tried in PBEsol at any nearby charge where it seemed promising, and only the best were supplied.", "But for what was supplied, only its likeliest places and some random ones were calculated, so a lower one may have been missed.", "A guest that takes a host atom's site, and leaves that atom between the others, can count as this defect too, but the search often misses such forms. The values aren't compared with those of the two as separate defects, which may cost less.", "At a charge of +3 it has in effect taken one Al's site in the first supercell, so the atom without a site is the host's.", "Only the nearest neighbours are listed, so longer bonds may be left out.", "Every value leaves out spin–orbit coupling, which in r²SCAN+rVV10 narrows the host's gap by 0.10 eV (14%).", "The host was relaxed with its symmetry kept. On a coarser k-mesh that both codes took, VASP's gap with the supercell's PAW files differs from our DFT code's in HSE06 by −0.013 eV (−1.3%), and in DD-RSH-CAM by −0.074 eV (−6.4%). The conduction-band bottom is set by our DFT code's gap, so depths below it from VASP's cells would change by as much against VASP's own.", "DD-RSH-CAM's share of exact exchange comes from the electronic permittivity in r²SCAN, and wasn't made self-consistent. Fitted to the screening in the random-phase approximation on r²SCAN's bands, its inverse range is 1.17 Å⁻¹.", "The search can still miss a lower structure. In 91 settled defects of a random sample, twelve further random starting structures at each charge that they held lowered the least energy at some Fermi level by over 0.1 eV in 11, in r²SCAN's first supercell. The median of those falls was 0.4 eV (17% of the gap), and the largest 1.9 eV. Counting unstable charges too, 27 of 424 states fell by over 0.1 eV. This record's values include no such further random structures.", "At a charge of +3 and +2, the stage with random starts replaced the search's earlier state, for a gain of under 0.5 eV. That earlier state didn't go on to any larger supercell or hybrid, where it could be the lower. ", "To scale any error here, 0.1 eV is 9.6% of this crystal's gap in HSE06. The tests and other runs of ours that the methods' notes cite mostly used earlier builds of the programs."], "on r²SCAN+rVV10": ["Aligned by the mean electrostatic potential, HSE06's valence-band top lies 0.17 eV below r²SCAN+rVV10's, and its conduction-band bottom 0.12 eV above r²SCAN+rVV10's, whose gap is 0.74 eV with the supercell's settings. Unless it is said below, a deep level stays put while those edges move, so its depth changes by that edge's shift.", "With r²SCAN+rVV10, VASP also relaxed the states that are stable or nearly so in a larger supercell, of 96 atoms whose images lie 14.6 Å apart, and corrected them likewise. That changed their energies by −0.04 eV at +3, −0.05 eV at +2, −0.02 eV at +1 and −0.05 eV at 0. In that cell they and the perfect crystal were last relaxed with four k-points in place of one, which by itself changed their energies by up to 0.04 eV. The results include those changes, while the structures and the relaxation that follows a capture are the first cell's. Any other charge takes the change of the nearest one that was repeated. Counting from the valence-band top, the first cell alone gave (+3/+1) at 0.20 eV; (+1/0) shallow, under 0.01 eV from the conduction-band bottom by a hydrogen-like model.", "The level (+3/+1) takes more than one electron at once (negative U), and there the charge +2 lies 0.35 eV higher. The level (+1/0) is shallow: no deeper state of its electron was found by a search that began in PBEsol, and a hydrogen-like model with a calculated band mass of 0.076 free-electron masses binds it by under 0.01 eV. No negative state was found to be stable in the gap (though the crossing (+1/−1) lies only 0.19 eV inside the conduction band).", "At a charge of +3, it has 4 As at 2.13 to 2.21 Å, and one Al atom has moved 3.0 Å away from it. At a charge of +1, it has 1 As at 1.85 Å and 1 Al at 2.10 Å, and one As atom has moved 1.2 Å away from it.", "At a charge of −1 it or the atoms near it can rearrange, but the best such structure that was found misses being stable by 0.38 eV where it comes nearest: it has 2 As at 2.06 Å and 2 In at 2.21 to 2.35 Å, and one In atom has moved 1.4 Å towards it.", "These energies put the crystal 8 meV per atom above its competing phases of other formulas, which is within the functional's error, so it is taken as level with them, which narrows the chemical potentials' range or fixes them. From its element at 0 K, whatever else that would form, it costs 0.12 eV less.", "At a charge of +2 the defect can capture a hole from the valence-band top, which frees 0.56 eV. The atoms then rearrange, by 24.1 amu^½ Å in mass-weighted distance, and give 1.00 eV to phonons, which is more than that, so it gives off no light. Of that relaxation, 0.15 eV is the correction for the cell's size, mostly for the ions' polarisation beyond it. The motion and its forces are only those within the cell. An atom moves by 1.5 Å or more, even to the nearest copy of the final structure. Any error in HSE06's gap passes into these energies. So this capture's relaxation may include a step from one well to another, which one pair of parabolas doesn't describe, and no phonon energy, Huang–Rhys factor, barrier or width is given. This capture is at the level (+3/+2), 0.56 eV above the valence-band top and 0.48 eV below the conduction-band bottom. That isn't among the levels above, since the state at a charge of +2 misses being stable by 0.35 eV where it comes nearest. In that state, with one unpaired electron and 47% of the atoms' spin on one B and one In, it has 2 As at 1.96 Å and 1 In at 2.26 Å, and one In atom has moved 1.0 Å away from it. In our tests of an earlier version of this method in GaN, emission peaks were 0.15 to 0.9 eV too low, or 4 to 26% of its gap.", "That near the valence-band top, and at so high a charge, (+3/+1) may not lie in the gap at all, given the error of the correction for the cell's size.", "With the Fermi level at the valence-band top, the formation energy is 7.58 eV at a charge of −2 and 9.44 eV at −3. By these runs those charges are never stable, and in a larger cell the defect may not keep them.", "The chemical potentials rest on energies at 0 K in r²SCAN+rVV10, by our DFT code, of the elements, the host and any competing phases, each relaxed within its symmetry and searched for lower magnetic states in small cells. Those phases were picked from lists of known and predicted crystals by earlier calculations and learned potentials' estimates, so one may have been missed. Unmeasured cells that seem to be only the host with a little of the guest weren't counted."], "on HSE06": ["Our DFT code then relaxed the perfect cell and eight of the defect's structures in HSE06, on the same lattice but without dispersion forces. The perfect cell's atoms hardly moved. The valence-band top and the gap of 1.04 eV are HSE06's by our DFT code for the crystal's own cell, whose atoms were relaxed likewise, but on a k-mesh and with its symmetry kept. That hardly changed the gap.", "At each structure's end our DFT code searched for a lower electronic state, with the net spin free. The atoms were held in that search, so it can miss a state that is lower only once they have moved. For the states that count it found none more than 0.03 eV lower.", "Last, this hybrid relaxed the defect straight from each supplied structure. At +3 that gave the state that counts, whose gain on relaxing is from there.", "With r²SCAN+rVV10, VASP also relaxed the states that are stable or nearly so in a larger supercell, of 96 atoms whose images lie 14.6 Å apart, and corrected them likewise. That changed their energies by −0.04 eV at +3, −0.05 eV at +2, −0.02 eV at +1 and −0.05 eV at 0. In that cell they and the perfect crystal were last relaxed with four k-points in place of one, which by itself changed their energies by up to 0.04 eV. HSE06 wasn't run in that cell, and its energies at those charges are given the same changes. Any other charge takes the change of the nearest one that was repeated.", "As the Fermi level rises through the gap, the defect's charge goes from +3 to +1, then 0. (+3/+1) lies 0.29 eV above the valence-band top and 0.74 eV below the conduction-band bottom. It takes more than one electron at once (negative U), and there the charge +2 lies 0.45 eV higher. (+1/0) is shallow: no deeper state of its electron was found, and a hydrogen-like model with a calculated band mass of 0.076 free-electron masses binds it by under 0.01 eV. No negative state was found to be stable in the gap (though the crossing (+1/−1) lies only 0.21 eV inside the conduction band).", "Counting from the valence-band top, the study from r²SCAN+rVV10's energies, in the same gap, has (+3/+1) at 0.21 eV; (+1/0) shallow, under 0.01 eV from the conduction-band bottom by a hydrogen-like model.", "At a charge of +3, it has 4 As at 2.13 to 2.21 Å, and one Al atom has moved 3.0 Å away from it. At a charge of +1, it has 1 As at 1.85 Å and 1 Al at 2.10 Å, and one As atom has moved 1.2 Å away from it.", "At a charge of −1 it can rearrange, but the best such structure that was found misses being stable by 0.42 eV where it comes nearest: it has 2 As at 2.07 Å and 2 In at 2.20 to 2.35 Å, and one In atom has moved 1.4 Å towards it.", "The defect's own relaxation in HSE06 gained 0.00 eV at +3, 0.01 eV at +2, 0.01 eV at +1, 0.01 eV at 0, 0.02 eV at −1, 0.02 eV at −2 and 0.02 eV at −3.", "The following capture's numbers are only for information, and aren't settled, since one of its two states isn't counted as stable. At a charge of +2 the defect can capture a hole from the valence-band top, which frees 0.74 eV. The atoms then rearrange, by 23.9 amu^½ Å in mass-weighted distance, and give 1.25 eV to phonons, which is more than that, so it gives off no light. Of that relaxation, 0.17 eV is the correction for the cell's size, mostly for the ions' polarisation beyond it. The motion and its forces are only those within the cell. An atom moves by 1.5 Å or more, even to the nearest copy of the final structure. Any error in HSE06's gap passes into these energies. So this capture's relaxation may include a step from one well to another, which one pair of parabolas doesn't describe, and no phonon energy, Huang–Rhys factor, barrier or width is given. This capture is at the level (+3/+2), 0.74 eV above the valence-band top and 0.29 eV below the conduction-band bottom. That isn't among the levels above, since the state at a charge of +2 misses being stable by 0.45 eV where it comes nearest. In that state, with one unpaired electron and 55% of the atoms' spin on one B, one In and two As, it has 2 As at 1.96 Å and 1 In at 2.26 Å, and one In atom has moved 1.0 Å away from it.", "That near the valence-band top, and at so high a charge, (+3/+1) may not lie in the gap at all, given the error of the correction for the cell's size.", "A shallow level's depth isn't the hybrid's own, since the model takes the mass and permittivity that the study in r²SCAN used."], "on DD-RSH-CAM": ["Our DFT code then relaxed the perfect cell and eight of the defect's structures in DD-RSH-CAM, on the same lattice but without dispersion forces. The perfect cell's atoms hardly moved. The valence-band top and the gap of 1.15 eV are DD-RSH-CAM's by our DFT code for the crystal's own cell, whose atoms were relaxed likewise, but on a k-mesh and with its symmetry kept. That hardly changed the gap. DD-RSH-CAM's share of exact exchange falls from 100% at short range to 9% at long range, which is the inverse of the crystal's electronic permittivity, and is half way between at 0.4 Å.", "At each structure's end our DFT code searched for a lower electronic state, with the net spin free. The atoms were held in that search, so it can miss a state that is lower only once they have moved. For the states that count it found none more than 0.03 eV lower.", "Last, this hybrid relaxed the defect straight from each supplied structure. At +3 that gave the state that counts, whose gain on relaxing is from there.", "With r²SCAN+rVV10, VASP also relaxed the states that are stable or nearly so in a larger supercell, of 96 atoms whose images lie 14.6 Å apart, and corrected them likewise. That changed their energies by −0.04 eV at +3, −0.05 eV at +2, −0.02 eV at +1 and −0.05 eV at 0. In that cell they and the perfect crystal were last relaxed with four k-points in place of one, which by itself changed their energies by up to 0.04 eV. DD-RSH-CAM wasn't run in that cell, and its energies at those charges are given the same changes. Any other charge takes the change of the nearest one that was repeated.", "As the Fermi level rises through the gap, the defect's charge goes from +3 to +1, then 0. (+3/+1) lies 0.39 eV above the valence-band top and 0.76 eV below the conduction-band bottom. It takes more than one electron at once (negative U), and there the charge +2 lies 0.50 eV higher. (+1/0) is shallow: no deeper state of its electron was found, and a hydrogen-like model with a calculated band mass of 0.076 free-electron masses binds it by under 0.01 eV. No negative state was found to be stable in the gap (though the crossing (+1/−1) lies only 0.13 eV inside the conduction band).", "Counting from the valence-band top, the study from r²SCAN+rVV10's energies, in HSE06's gap of 1.0 eV, has (+3/+1) at 0.21 eV; (+1/0) shallow, under 0.01 eV from the conduction-band bottom by a hydrogen-like model. That puts (+3/+1) 0.83 eV below HSE06's conduction-band bottom.", "At a charge of +3, it has 4 As at 2.13 to 2.21 Å, and one Al atom has moved 3.0 Å away from it. At a charge of +1, it has 1 As at 1.85 Å and 1 Al at 2.09 Å, and one As atom has moved 1.2 Å away from it.", "At a charge of −1 it can rearrange, but the best such structure that was found misses being stable by 0.26 eV where it comes nearest: it has 2 As at 2.07 Å and 2 In at 2.21 to 2.35 Å, and one In atom has moved 1.4 Å towards it.", "The defect's own relaxation in DD-RSH-CAM gained 0.00 eV at +3, 0.01 eV at +2, 0.01 eV at +1, 0.01 eV at 0, 0.01 eV at −1, 0.01 eV at −2 and 0.01 eV at −3.", "A shallow level's depth isn't the hybrid's own, since the model takes the mass and permittivity that the study in r²SCAN used."]}, "run_times": ["HSE06 single point, with a search for lower states, in our DFT code (48 atoms): 430 s on 8 vCPUs (Intel Xeon).", "HSE06 relaxation, with a search for lower states, in our DFT code, 8 runs (48 to 49 atoms): 203 to 842 s each on 8 vCPUs (AMD EPYC, Intel Xeon).", "HSE06 band edges of the host in our DFT code (8 atoms): 7 s on 16 vCPUs (AMD EPYC).", "HSE06 relaxation of the host's own cell in our DFT code (8 atoms): 22 s on 8 vCPUs (Intel Xeon).", "HSE06 band edges of the host in our DFT code (8 atoms): 18 s on 8 vCPUs (AMD EPYC).", "DD-RSH-CAM single point, with a search for lower states, in our DFT code (48 atoms): 754 s on 8 vCPUs (Intel Xeon).", "DD-RSH-CAM relaxation, with a search for lower states, in our DFT code, 8 runs (48 to 49 atoms): 220 to 1,588 s each on 8 vCPUs (AMD EPYC, Intel Xeon).", "DD-RSH-CAM band edges of the host in our DFT code (8 atoms): 8 s on 16 vCPUs (AMD EPYC).", "DD-RSH-CAM relaxation of the host's own cell in our DFT code (8 atoms): 57 s on 8 vCPUs (Intel Xeon).", "DD-RSH-CAM band edges of the host in our DFT code (8 atoms): 63 s on 8 vCPUs (Intel Xeon).", "HSE06 relaxation, with a search for lower states, in our DFT code, 2 runs (49 atoms): 14 to 24 s each on one H100.", "HSE06 single point, with a search for lower states, in our DFT code (49 atoms): 10 s on one H100.", "DD-RSH-CAM relaxation, with a search for lower states, in our DFT code (49 atoms): 18 s on one H100.", "HSE06 single point of a reference in our DFT code (12 atoms): 18 s on 8 vCPUs (AMD EPYC).", "r²SCAN+rVV10 single point, with a search for lower states, in our DFT code, 3 runs (48 to 49 atoms): 44 to 120 s each on 8 vCPUs (AMD EPYC, AMD EPYC 9755, Intel Xeon).", "r²SCAN+rVV10 single point of a reference in our DFT code (12 atoms): 4 s on 8 vCPUs (AMD EPYC)."]}